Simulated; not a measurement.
{"formula": "Mg2SnO4", "space_group": "Pbam", "property": "band gap", "method": {"name": "HSE06, without phonons or spin–orbit coupling, but for the values that name the coupling", "program": "dft"}, "notes": ["The change that spin–orbit coupling makes to the gap is from HSE06 made self-consistent with it.", "Coordinates of k are in the reciprocal axes of the conventional cell."], "caution": "The crystal's structure or ground state is in some doubt; see the notes after the results.", "values": {"band_gap_eV": 4.7, "gap_type": "indirect", "valence_top_at": "zone-boundary point k = (0, 0, 0.5)", "conduction_bottom_at": "Γ", "least_direct_gap_eV": 4.75, "least_direct_gap_at": "Γ", "band_gap_with_spin_orbit_eV": 4.7, "least_direct_gap_with_spin_orbit_eV": 4.75}, "structure": {"cell": {"a": 5.149, "b": 9.828, "c": 3.069}, "sites": [["Mg", "4g", 0.0191, 0.288, 0], ["Sn", "2b", 0, 0, 0.5], ["O", "4g", 0.2903, 0.5886, 0], ["O", "4h", 0.2196, 0.8243, 0.5]], "relaxed_in": "r²SCAN", "starting_structure": "a calculated one from the Materials Project"}, "ground_state": {"method": "r²SCAN", "program": "dft", "energy_above_hull_meV_per_atom": 43, "band_gap_eV": 3.74, "band_gap_with_spin_orbit_eV": 3.75, "magnetic_order": "none"}, "notes_on_the_results": {"notes": ["The remaining notes are on the crystal's structure and ground state.", "The crystal's relaxation moved far from the starting structure.", "The crystal lies 43 meV per atom above another structure of this formula, one from Alexandria in space group P4_122."], "on_the_method": {"known_error": "In our tests on crystals other than halides to which it gave 4 to 6 eV, HSE06 missed 14 measured band gaps by 0.4 eV on average, nearly always too narrow, and 28 edges of absorption by as much, either way."}}, "run_times": {"this_property": ["HSE06 single point with band energies, 2 runs (14 atoms, 30 k-points): 13 s (bands at 5 k-points) and 14 s (bands at 1 k-point) on 16 vCPUs (AMD EPYC).", "HSE06+SOC single point with band energies (14 atoms, 30 k-points, bands at 1 k-point): 88 s on 16 vCPUs (AMD EPYC).", "Together these used 31 vCPU-minutes."]}}